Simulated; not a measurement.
{"formula": "Ca2TaWN5", "space_group": "Cmc2_1", "property": "refractive index and optical absorption", "method": {"name": "r²SCAN by independent particles, moved to HSE06's gap, without excitons, local fields, phonons or spin–orbit coupling", "program": "dft", "known_error": "In our tests on 54 crystals with direct gaps over 1.2 eV, it missed the refractive index measured below the gap by 3% on average, while Abbe numbers were about a quarter too high, and absorption near the edge was often only half the measured."}, "notes": ["If p, d or f levels of W form a band edge, spin–orbit coupling mixes them, which can brighten a weak or forbidden transition, though not one that parity forbids, and can shrink the spread between polarisations.", "The onsets share the error of HSE06's gap. In our tests on 150 semiconductors to which it gave 1 to 4 eV, HSE06 missed the measured gap by 0.3 eV on average, and was up to about 1 eV too narrow in ionic ones.", "Coordinates of k are in the reciprocal axes of the conventional cell.", "The remaining notes are on the crystal's structure and ground state.", "The gap in r²SCAN is typically 20 to 30% too narrow, by our tests."], "values": {"refractive_index_at_long_wavelengths": 2.63, "electronic_permittivity": 6.92, "refractive_index_at_589_nm": 2.83, "refractive_index_at_589_nm_by_polarisation": {"along a": 2.97, "along b": 2.9, "along c": 2.6}, "birefringence_at_long_wavelengths": 0.26, "birefringence_at_589_nm": 0.372, "abbe_number": null, "onset_of_direct_absorption_at_1_per_μm_eV": 2.73, "onset_above_band_gap_eV": 0.14, "onset_of_direct_absorption_at_10_per_μm_eV": 2.95, "direct_absorption_at_589_nm_per_μm": 0, "efficiency_of_an_ideal_solar_cell_0.5_μm_thick_by_direct_absorption_percent": 7.6}, "structure": {"cell": {"a": 3.286, "b": 13.36, "c": 10.987}, "sites": [["Ca", "4a", 0, 0.0917, 0], ["Ca", "4a", 0, 0.1481, 0.3468], ["Ta", "4a", 0, 0.2284, 0.6222], ["W", "4a", 0, 0.4517, 0.2266], ["N", "4a", 0, 0.0478, 0.6367], ["N", "4a", 0, 0.2754, 0.0108], ["N", "4a", 0, 0.3138, 0.2584], ["N", "4a", 0, 0.3655, 0.6622], ["N", "4a", 0, 0.4941, 0.8765]], "relaxed_in": "r²SCAN", "starting_structure": "a calculated one from the Alexandria database"}, "ground_state": {"method": "r²SCAN", "program": "dft", "energy_above_hull_meV_per_atom": 62, "magnetic_order": "none"}, "notes_on_the_results": {"notes": ["Every transition is moved up by 0.69 eV, which makes the least direct gap 2.73 eV, as in HSE06. The band gap in HSE06 is 2.59 eV, and without phonons nothing is absorbed between the two.", "The transition across r²SCAN's least direct gap, at a point near k = (0.18, 0.44, 0), is weak: its Kane energy 2|p|²/m is 0.30 eV, as a mean over polarisations (0.29 along a, 0.56 along b and 0.04 along c). The first transition at that point whose mean Kane energy is 1 eV or more lies 2.78 eV higher.", "Some polarisation reaches 1 per μm at 2.73 eV, and at 2.81 eV all of them do, a spread of 0.08 eV. By axis, it is first reached at 2.73 eV along a, 2.73 eV along b and 2.81 eV along c.", "Up to 10 eV, the mean ε₂, smoothed by 0.1 eV, has peaks of 8.5 at 5.9 eV and 7.1 at 7.4 eV.", "The mean index rises by 0.2204 from 656 to 486 nm, for an Abbe number of 8.3, which doesn't count, since the crystal absorbs at or near those wavelengths.", "Sunlight (AM1.5G) offers 5.2 mA/cm² above the band gap of 2.59 eV, of which a film 500 nm thick on a mirror, with no reflection at its front, absorbs 3.6 by direct transitions. With only the radiative loss of a perfect absorber with that gap, a film's efficiency would be 7.6%."]}, "run_times": {"this_property": ["HSE06 single point with band energies (18 atoms, 81 k-points, bands at 8 k-points): 66 s on 16 vCPUs (AMD EPYC).", "r²SCAN single point with independent-particle optics, 2 runs (18 atoms, 80 k-points): 42 s (1 k-point for the optics, 66 empty bands) and 12 min (93 empty bands, k·p interpolation between the k-points) on 4 vCPUs (AMD EPYC).", "Together these used 67 vCPU-minutes."]}}